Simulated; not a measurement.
{"material": "amorphous Co₇₂P₁₉B₉", "nominal_atomic_percent": {"B": 9.0, "Co": 72.0, "P": 19.0}, "how_its_cells_were_made": "The learned potential PET-OMat-S 1.0 cooled 4 melts of about 100 atoms (starting temperature 2300 to 2600 K) at 64 to 72 K/ps, with its pressure corrected to DFT's, to 45% of their starting temperature, and then to 300 K in a few ps. VASP, in r²SCAN at one k-point, with collinear spin from a ferromagnetic start, then relaxed each glass's atoms and volume at 0 K. So fast a quench leaves more disorder than a real glass has, and the composition may really crystallise or unmix.", "cell": "Number 2 of 4. One cell's values scatter about the glass's.", "atoms_in_the_cell": {"B": 9, "Co": 72, "P": 19}, "structure": {"method": "A learned potential's quench, relaxed in r²SCAN by VASP.", "cubic_cell_side_angstrom": 10.11, "positions_angstrom": {"B": [[0.59, 8.3, 10.05], [9.04, 0.72, 2.58], [2.3, 9.46, 2.47], [8.69, 8.55, 0.27], [8.86, 9.36, 7.49], [3.33, 3.02, 6.54], [7.0, 8.65, 4.42], [8.03, 1.3, 5.68], [4.09, 9.55, 5.5]], "Co": [[1.87, 9.98, 0.51], [2.18, 2.55, 4.85], [7.39, 6.24, 7.95], [10.02, 1.59, 1.0], [0.83, 8.3, 3.81], [0.88, 0.79, 3.08], [3.12, 1.48, 2.17], [9.72, 6.8, 0.93], [3.43, 8.08, 3.68], [6.81, 2.64, 4.47], [9.79, 5.01, 7.69], [1.52, 3.02, 7.34], [6.37, 5.92, 4.48], [8.07, 2.7, 2.37], [9.38, 2.07, 4.34], [6.45, 0.02, 5.79], [7.06, 4.35, 0.76], [4.95, 5.8, 6.76], [0.59, 4.17, 3.46], [9.91, 0.81, 6.85], [5.97, 2.57, 9.43], [2.09, 6.12, 3.77], [4.0, 8.71, 1.5], [9.71, 10.0, 9.28], [5.87, 7.66, 2.9], [4.44, 1.44, 5.66], [3.55, 6.32, 0.15], [3.96, 6.09, 2.41], [6.41, 2.27, 6.8], [5.22, 7.95, 5.38], [2.09, 2.5, 10.07], [5.18, 0.08, 9.94], [9.85, 2.58, 8.88], [4.73, 3.85, 5.26], [9.62, 4.11, 1.04], [1.78, 5.05, 1.31], [5.54, 5.26, 9.23], [8.38, 4.45, 4.2], [3.24, 4.51, 8.53], [7.94, 1.17, 8.28], [3.97, 1.94, 8.13], [1.41, 6.45, 9.31], [3.37, 7.0, 7.89], [8.86, 9.72, 4.67], [7.7, 8.16, 6.36], [8.8, 2.92, 6.62], [5.31, 7.74, 9.45], [8.0, 8.45, 2.31], [2.82, 0.24, 4.25], [7.27, 0.62, 3.4], [5.85, 4.22, 2.91], [5.77, 1.83, 1.82], [1.62, 8.87, 8.3], [1.86, 7.54, 1.61], [3.16, 3.98, 3.18], [0.04, 8.36, 6.23], [7.85, 0.36, 0.8], [0.32, 5.95, 5.36], [9.4, 7.59, 8.56], [10.04, 9.26, 1.65], [4.28, 9.3, 7.5], [7.35, 8.95, 8.8], [7.65, 3.86, 8.43], [7.38, 6.99, 0.26], [8.61, 7.3, 4.26], [6.97, 4.49, 6.22], [5.07, 9.89, 3.7], [2.59, 5.01, 6.07], [2.42, 0.66, 6.65], [7.86, 5.9, 2.42], [2.51, 8.32, 5.9], [4.38, 4.01, 0.92]], "P": [[8.41, 6.08, 6.05], [0.42, 3.78, 5.6], [1.26, 6.77, 7.14], [4.57, 2.24, 3.64], [0.02, 6.21, 2.96], [5.86, 7.69, 7.41], [6.08, 9.6, 1.72], [1.41, 2.79, 2.09], [5.7, 6.08, 1.2], [1.11, 4.31, 9.3], [1.4, 1.02, 8.58], [4.12, 6.01, 4.71], [5.18, 3.82, 7.62], [0.9, 0.03, 5.18], [4.1, 1.87, 0.27], [8.7, 5.48, 9.6], [5.85, 0.59, 8.0], [8.1, 2.45, 0.14], [3.37, 8.68, 9.55]]}}, "density": {"method": "The volume that VASP's r²SCAN gave after the learned potential's quench.", "known_error": "Against 31 measured amorphous metals it was 3% high on average, and its root-mean-square error in a change was 9%.", "g_per_cm3": 7.92}}